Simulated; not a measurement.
{"formula": "LaPd2P", "space_group": "Cmcm", "property": "electric field gradients and quadrupole couplings", "method": {"name": "r²SCAN", "program": "dft", "known_error": "In our tests on 74 crystals, 83 quadrupole couplings of various elements lay typically 10% from the measured ones, and within 25% four times in five, though small ones can be far off."}, "notes": ["The gradients are for atoms at rest. Vzz is the tensor's principal value of largest size. A coupling is the size of eQVzz/h, for the isotope's tabulated quadrupole moment Q (Stone, IAEA, INDC(NDS)-0833, 2021). A site's number counts its element's sites in the structure's order."], "caution": "Some of these results are doubtful; see the notes after them.", "values": {"sites": {"La": {"Vzz_1e21_V_per_m2": -5.78, "asymmetry": 0.18, "Vzz_axis": "along a", "isotope": "139La", "quadrupole_coupling_size_MHz": 28.8, "highest_NQR_line_MHz": 6.15}, "Pd1": {"Vzz_1e21_V_per_m2": null}, "Pd2": {"Vzz_1e21_V_per_m2": null}, "P": {"Vzz_1e21_V_per_m2": 1.38, "asymmetry": 0.05}}}, "structure": {"cell": {"a": 4.106, "b": 18.438, "c": 4.155}, "sites": [["La", "4c", 0, 0.1089, 0.25], ["Pd", "4c", 0, 0.4529, 0.25], ["Pd", "4c", 0, 0.7522, 0.25], ["P", "4c", 0, 0.3237, 0.25]], "relaxed_in": "r²SCAN", "starting_structure": "a calculated one from the Alexandria database"}, "ground_state": {"method": "r²SCAN", "program": "dft", "energy_above_hull_meV_per_atom": 122, "magnetic_order": "none"}, "notes_on_the_results": {"notes": ["In 10²¹ V/m², Vzz comes out as +15.5 (asymmetry 0.85) at Pd1 and +2.98 (asymmetry 0.16) at Pd2. That isn't given as a value, since it's what is left of large parts that cancel, on which our codes have disagreed.", "At P, a coarser mesh of k-points may change the gradient by up to a quarter, or by 0.04 × 10²¹ V/m² where it is small.", "Where the asymmetry is near 1, Vzz's sign and axis say little."]}, "run_times": {"this_property": ["r²SCAN single point with electric field gradients, 2 runs (8 atoms): 28 s (1,296 k-points) and 31 s (2,520 k-points) on 16 vCPUs (Intel Xeon)."]}}